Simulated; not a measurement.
{"formula": "Cr4OF11", "space_group": "C2", "property": "effective masses", "method": {"name": "r²SCAN+U without spin–orbit coupling or phonons, as the bare bands' conductivity masses, averaged over each edge's carriers at 300 K", "program": "The DFT code and BoltzTraP2 26.3.1"}, "notes": ["A carrier's mass is the harmonic mean over directions.", "The distance to the next band is the least at one k-point, among the states within 0.1 eV of the edge.", "A density-of-states mass is that of one band with both spins which would hold as many carriers.", "The moments are held in their order, which a real crystal may have lost at 300 K. Another order, even of nearly the same energy, can halve or double a heavy mass.", "Values are capped at 50 mₑ. A heavier mass is only rough, and the interpolation's noise can make it far too light.", "The calculated cell is nearly 2 copies of a smaller one. That folds the bands, so the next band can be the same one, brought from another wavevector.", "These masses can depend strongly on the U, and with the same U two codes differed by a quarter in one of our tests. Real carriers in such a crystal may hop as small polarons, which are left out.", "The remaining notes are on the crystal's structure and ground state.", "In our tests on five chlorides and bromides, the gap in r²SCAN with a U was up to 1.5 eV too narrow. We have tested no fluoride, whose gap may be several eV too narrow.", "r²SCAN+U can choose the wrong magnetic order, or give one to a crystal that really has none."], "caution": "Some of these results are doubtful; see the notes after them.", "structure": {"cell": {"a": 9.2, "b": 4.928, "c": 8.45, "beta": 107.16}, "sites": [["Cr", "4c", 0.1173, 0, 0.8832], ["Cr", "4c", 0.1266, 0.4956, 0.3734], ["O", "2a", 0, 0.1302, 0], ["F", "2b", 0, 0.6261, 0.5], ["F", "4c", 0.0006, 0.1794, 0.3133], ["F", "4c", 0.0011, 0.6799, 0.1815], ["F", "4c", 0.2467, 0.8687, 0.7528], ["F", "4c", 0.2496, 0.3122, 0.5655], ["F", "4c", 0.2498, 0.8099, 0.0656]], "relaxed_in": "r²SCAN+U (U = 1 eV on Cr)", "starting_structure": "a calculated one from the Alexandria database"}, "values": {"electron_mass_mₑ": 27, "electron_masses_by_direction_mₑ": {"along a": 14, "along b": 24, "normal to the ab plane": "over 50"}, "electron_density_of_states_mass_mₑ": 9.6, "effective_density_of_conduction_states_at_300_K_per_cm3": 7.4e+20, "distance_to_the_next_conduction_band_of_its_spin_eV": 1.34, "distance_to_the_conduction_bottom_of_the_other_spin_eV": 2.28, "hole_mass_mₑ": "over 50", "hole_masses_by_direction_mₑ": {"along [10−1]": 39, "along b": "over 50", "at 6° from [101]": "over 50"}, "hole_density_of_states_mass_mₑ": 20, "effective_density_of_valence_states_at_300_K_per_cm3": 2.2e+21, "distance_to_the_next_valence_band_of_its_spin_eV": 0.25, "distance_to_the_valence_top_of_the_other_spin_eV": 2.03}, "ground_state": {"method": "r²SCAN+U", "program": "dft", "energy_above_hull_meV_per_atom": 28, "magnetic_order": "ferromagnetic", "kind_of_order_is_decided_in_this_method": false}, "notes_on_the_results": {"notes": ["Electrons: 14.3 mₑ along a, 24.4 along b and 620 normal to the ab plane, with a harmonic mean of 26.6. Their density-of-states mass, that of one band with both spins which would hold as many carriers as all their valleys do, is 9.56 mₑ. At the edge's own wavevector, the next band of its spin lies 1.47 eV higher. Among the states within 0.1 eV of the edge, that vertical distance falls to about 1.34 eV. The other spin's edge lies about 2.28 eV higher.", "Holes: 39.2 mₑ along [10−1], 94 along b and 200 at 6° from [101], with a harmonic mean of 73. Their density-of-states mass, that of one band with both spins which would hold as many carriers as all their valleys do, is 19.7 mₑ. At the edge's own wavevector, the next band of its spin lies 0.35 eV lower. Among the states within 0.1 eV of the edge, that vertical distance falls to about 0.25 eV. The other spin's edge lies about 2.03 eV lower.", "The gap of these bands, 1.06 eV, is well under HSE06's, 2.71, but HSE06 can overstate the gaps of such compounds, so either may be the nearer.", "The remaining notes are on the crystal's structure and ground state.", "The magnetic order is undecided, since the runs disagree on how the lowest states rank."], "on_the_method": {"known_error": "We have no test on magnets or on bands as narrow as its electrons' and holes', whose masses depend strongly on the functional and the U, and whose real carriers often hop as small polarons."}}, "run_times": {"this_property": ["r²SCAN+U single point with band energies, 5 runs (16 atoms, 240 k-points, spin-polarised): from 23 s (bands at 1 k-point) to 75 s (bands at 320 k-points) on 16 vCPUs (AMD EPYC), summing to 3.7 min.", "BoltzTraP2, band interpolation and Boltzmann transport (16 atoms, 5 bands, 87 irreducible k-points): 4 s on 4 vCPUs (AMD EPYC).", "Together these used 60 vCPU-minutes."]}}